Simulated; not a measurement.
{"formula": "Si5O(PO4)6", "space_group": "R-3", "property": "dielectric response", "method": {"name": "r²SCAN perturbation theory, at 0 K", "program": "dft", "known_error": "In our tests against measurements, in r²SCAN, electronic permittivities of main-group and closed-shell compounds were typically 4% too high (65 crystals), and static ones under 20 were 4% off (85, mostly measured at room temperature)."}, "notes": ["The indices and the reflectance, at normal incidence, hold well below the gap and above the vibrations, and the polarisability is by Clausius and Mossotti's relation. A single permittivity is a mean over directions, and the single index and the reflectance follow from the mean electronic permittivity. The principal indices are listed lowest first, and the birefringence is their spread.", "Tensors have x along a and y in the plane of a and b, and a Born tensor is that of the atom at its site's listed position, with a row for each direction of the field. An element's sites are numbered in the structure's order.", "The listed frequencies are harmonic, at Γ and transverse, with each degenerate set given once. Stability away from Γ wasn't calculated.", "The remaining notes are on the crystal's structure and ground state.", "The gap in r²SCAN is typically 20 to 30% too narrow, by our tests."], "values": {"static_permittivity": 5.24, "electronic_permittivity": 2.43, "ionic_permittivity": 2.81, "refractive_index": 1.56, "principal_refractive_indices": [1.54, 1.566, 1.566], "birefringence": 0.026, "reflectance_below_the_gap": 0.048, "electronic_polarisability_Å3_per_formula_unit": 33.3, "static_permittivity_tensor": [[5.37, 0, 0], [0, 5.37, 0], [0, 0, 4.98]], "electronic_permittivity_tensor": [[2.45, 0, 0], [0, 2.45, 0], [0, 0, 2.37]], "born_charges_e": [{"site": "Si1", "mean": 4.41, "tensor": [[3.78, -0.47, 0], [0.47, 3.78, 0], [0, 0, 5.67]]}, {"site": "Si2", "mean": 4.16, "tensor": [[4.33, 0.49, 0], [-0.49, 4.33, 0], [0, 0, 3.82]]}, {"site": "Si3", "mean": 3.44, "tensor": [[3.72, 0.31, 0], [-0.31, 3.72, 0], [0, 0, 2.9]]}, {"site": "P", "mean": 3.7, "tensor": [[3.81, -0.39, -0.24], [-0.02, 3.86, -0.38], [0.29, -0.47, 3.42]]}, {"site": "O1", "mean": -1.62, "tensor": [[-1.18, -0.07, 0], [0.07, -1.18, 0], [0, 0, -2.51]]}, {"site": "O2", "mean": -1.68, "tensor": [[-1.25, 0.6, 0.03], [0.69, -2.82, -0.04], [0.05, -0.13, -0.96]]}, {"site": "O3", "mean": -1.69, "tensor": [[-1.2, 0.39, -0.44], [0.32, -1.62, 0.75], [-0.54, 0.75, -2.25]]}, {"site": "O4", "mean": -1.7, "tensor": [[-1.71, 0.78, 0.51], [0.76, -2.08, -0.63], [0.52, -0.59, -1.32]]}, {"site": "O5", "mean": -1.62, "tensor": [[-1.34, 0.22, 0.24], [0.21, -1.87, -0.6], [0.09, -0.53, -1.66]]}], "infrared_active_frequencies_cm-1": [132, 140, 212, 215, 259, 264, 286, 318, 335, 358, 366, 401, 403, 414, 429, 441, 469, 492, 535, 556, 585, 629, 632, 682, 706, 720, 792, 1019, 1079, 1098, 1124, 1147, 1159, 1187, 1241, 1304], "permittivity_that_each_adds": [0.02, 0.0, 0.01, 0.0, 0.02, 0.0, 0.05, 0.0, 0.04, 0.01, 0.0, 0.05, 0.15, 0.11, 0.35, 0.05, 0.52, 0.19, 0.27, 0.01, 0.13, 0.04, 0.1, 0.0, 0.06, 0.0, 0.01, 0.15, 0.01, 0.14, 0.05, 0.1, 0.12, 0.02, 0.01, 0.0], "other_optical_frequencies_cm-1": [108, 155, 198, 202, 221, 268, 272, 279, 313, 362, 368, 385, 397, 410, 455, 493, 498, 533, 534, 591, 598, 615, 665, 704, 801, 810, 1021, 1080, 1093, 1133, 1159, 1161, 1224, 1323], "highest_polar_longitudinal_frequency_cm-1": 1320}, "structure": {"cell": {"a": 7.868, "c": 24.196}, "sites": [["Si", "3a", 0, 0, 0], ["Si", "6c", 0, 0, 0.1799], ["Si", "6c", 0, 0, 0.4342], ["P", "18f", 0.0191, 0.2856, 0.9075], ["O", "3b", 0, 0, 0.5], ["O", "18f", 0.0206, 0.8188, 0.4101], ["O", "18f", 0.0647, 0.2092, 0.9593], ["O", "18f", 0.0804, 0.8742, 0.7783], ["O", "18f", 0.0828, 0.87, 0.1374]], "relaxed_in": "r²SCAN", "starting_structure": "a calculated one from the Materials Project"}, "ground_state": {"method": "r²SCAN", "program": "dft", "energy_above_hull_meV_per_atom": 0, "magnetic_order": "none"}, "notes_on_the_results": {"notes": ["Of the 2.81 that the ions add to the mean permittivity, 0.52 comes from the vibration at 469 cm⁻¹ (kinetic energy 72% O and 20% Si), 0.35 from that at 429 cm⁻¹ (56% O and 35% Si) and 0.27 from that at 535 cm⁻¹ (65% O, 22% Si and 14% P). The lowest vibration that adds 0.1 or more is at 403 cm⁻¹ (73% O and 20% Si), and adds 0.15. The polar vibrations' mean frequency, weighted by what each adds and taken over inverse squares, is 509 cm⁻¹. That leaves out those under 286 cm⁻¹, which together add only 0.06.", "The lowest optical vibration's kinetic energy is 80% O and 17% P, and the highest one's 66% O and 34% P.", "The structure's symmetry forbids piezoelectricity."]}, "run_times": {"this_property": ["r²SCAN DFPT Γ-point phonons, permittivity and Born charges with their ground state (36 atoms, 25 k-points, further k-points of its own for the field's response): 82 s on 16 vCPUs (AMD EPYC)."]}}